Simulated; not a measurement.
{"series": "added X (3.3 per nm², or 1/2 for each (1×1) cell of the unreconstructed face), on bare Si₀.₅Ge₀.₅(100), with buckled dimers (p(2×2))", "what_changes": "the halogen X", "about": "These values are gathered from the members' own records, and the series may have further members that aren't given here. A pair of members is compared in the methods that have both. The methods disagree on it if two put it in opposite orders, each by more than any stated margin, and it's otherwise too close to tell if one is within that margin. Signs are counted likewise. A percentage is null where the mean size is within the margin. Agreement between methods doesn't show that they're right.", "quantities": [{"quantity": "the mean energy of 1/2 X₂(g) → X(surface), in eV", "methods_and_checks": ["r²SCAN+rVV10, on the lowest structures that a search on learned potentials and DFT's relaxations found. A mean or a change counts from the starting surface. RPBE, rev-vdW-DF2 and HSE06 are single points on the r²SCAN+rVV10 structures and lattice, and of those only rev-vdW-DF2 has dispersion. The cell keeps the untreated lattice, so a modified layer can be strained. Energies have no zero-point, thermal or spin–orbit terms, and none is a barrier. Against measurements, r²SCAN+rVV10 overbound atoms on metals by a mean 12% of their bonds (28% for halogens), where RPBE erred by 5%, and its shifts of levels were off by 38%. Both missed our marks. No binding energy was checked on a semiconductor."], "members": [{"member": "F", "note": "The added atoms lie on the surface, and break none of its back bonds.", "r²SCAN+rVV10": -4.67, "RPBE": -4.17, "rev-vdW-DF2": -4.39, "HSE06": -4.57}, {"member": "Cl", "note": "The added atoms lie on the surface, and break none of its back bonds.", "r²SCAN+rVV10": -2.62, "RPBE": -2.16, "rev-vdW-DF2": -2.38, "HSE06": -2.44}, {"member": "Br", "note": "The added atoms lie on the surface, and break none of its back bonds.", "r²SCAN+rVV10": -2.26, "RPBE": -1.78, "rev-vdW-DF2": -2.04, "HSE06": -2.07}], "agreement": {"margin": 0.03, "all methods": {"on_each_member's_sign": {"agree": 3, "disagree": 0}, "on_each_pair's_order": {"agree": 3, "disagree": 0}}, "RPBE against r²SCAN+rVV10": {"on_each_member's_sign": {"agree": 3, "disagree": 0}, "on_each_pair's_order": {"agree": 3, "disagree": 0}, "mean_difference": 0.48, "mean_absolute_difference_as_percent_of_the_mean_size": 15.1, "mean_absolute_difference_in_changes_between_members_as_percent_of_their_mean_size": 1.7}, "rev-vdW-DF2 against r²SCAN+rVV10": {"on_each_member's_sign": {"agree": 3, "disagree": 0}, "on_each_pair's_order": {"agree": 3, "disagree": 0}, "mean_difference": 0.247, "mean_absolute_difference_as_percent_of_the_mean_size": 7.7, "mean_absolute_difference_in_changes_between_members_as_percent_of_their_mean_size": 2.5}, "HSE06 against r²SCAN+rVV10": {"on_each_member's_sign": {"agree": 3, "disagree": 0}, "on_each_pair's_order": {"agree": 3, "disagree": 0}, "mean_difference": 0.157, "mean_absolute_difference_as_percent_of_the_mean_size": 4.9, "mean_absolute_difference_in_changes_between_members_as_percent_of_their_mean_size": 3.7}}}, {"quantity": "the rise of the vacuum level over the slab's inside, in eV", "methods_and_checks": ["r²SCAN+rVV10, on the lowest structures that a search on learned potentials and DFT's relaxations found. A mean or a change counts from the starting surface. RPBE, rev-vdW-DF2 and HSE06 are single points on the r²SCAN+rVV10 structures and lattice, and of those only rev-vdW-DF2 has dispersion. The cell keeps the untreated lattice, so a modified layer can be strained. Energies have no zero-point, thermal or spin–orbit terms, and none is a barrier. Against measurements, r²SCAN+rVV10 overbound atoms on metals by a mean 12% of their bonds (28% for halogens), where RPBE erred by 5%, and its shifts of levels were off by 38%. Both missed our marks. No binding energy was checked on a semiconductor."], "members": [{"member": "F", "r²SCAN+rVV10": 0.71, "RPBE": 0.71, "rev-vdW-DF2": 0.74, "HSE06": 0.76}, {"member": "Cl", "r²SCAN+rVV10": 0.6, "RPBE": 0.64, "rev-vdW-DF2": 0.64, "HSE06": 0.67}, {"member": "Br", "r²SCAN+rVV10": 0.54, "RPBE": 0.55, "rev-vdW-DF2": 0.56, "HSE06": 0.6}], "agreement": {"margin": 0.03, "all methods": {"on_each_member's_sign": {"agree": 3, "disagree": 0}, "on_each_pair's_order": {"agree": 3, "disagree": 0}}, "RPBE against r²SCAN+rVV10": {"on_each_member's_sign": {"agree": 3, "disagree": 0}, "on_each_pair's_order": {"agree": 3, "disagree": 0}, "mean_difference": 0.0167, "mean_absolute_difference_as_percent_of_the_mean_size": 2.7, "mean_absolute_difference_in_changes_between_members_as_percent_of_their_mean_size": 23.5}, "rev-vdW-DF2 against r²SCAN+rVV10": {"on_each_member's_sign": {"agree": 3, "disagree": 0}, "on_each_pair's_order": {"agree": 3, "disagree": 0}, "mean_difference": 0.03, "mean_absolute_difference_as_percent_of_the_mean_size": 4.9, "mean_absolute_difference_in_changes_between_members_as_percent_of_their_mean_size": 11.8}, "HSE06 against r²SCAN+rVV10": {"on_each_member's_sign": {"agree": 3, "disagree": 0}, "on_each_pair's_order": {"agree": 3, "disagree": 0}, "mean_difference": 0.06, "mean_absolute_difference_as_percent_of_the_mean_size": 9.7, "mean_absolute_difference_in_changes_between_members_as_percent_of_their_mean_size": 11.8}}}, {"quantity": "the energy to take off SiX(g), in eV", "methods_and_checks": ["r²SCAN+rVV10. Each value is one local removal from the lowest structure that a search found, with ligands from within 5 Å. What stays behind was only relaxed, so a value is an upper bound, and can jump by several eV between members with the atom that was within reach and how well its hole heals. All the methods share those structures, so their agreement doesn't make such a jump a trend in etching. None has been checked against a measurement. RPBE, rev-vdW-DF2 and HSE06 are single points on the r²SCAN+rVV10 structures and lattice, and of those only rev-vdW-DF2 has dispersion. The cell keeps the untreated lattice, so a modified layer can be strained. Energies have no zero-point, thermal or spin–orbit terms, and none is a barrier."], "members": [{"member": "F", "note": "Bonds cut: 3 Ge–Si. It had 1 of its 1 ligand already. With the rest in its lowest known form it would be 4.52 eV in r²SCAN+rVV10. Its own record lists a doubt.", "r²SCAN+rVV10": 4.83, "RPBE": 3.74, "rev-vdW-DF2": 4.16, "HSE06": 4.6}, {"member": "Cl", "note": "Bonds cut: 2 Ge–Si and 1 Si–Si. It had 1 of its 1 ligand already.", "r²SCAN+rVV10": 4.84, "RPBE": 3.88, "rev-vdW-DF2": 4.45, "HSE06": 4.56}, {"member": "Br", "note": "Bonds cut: 2 Ge–Si and 1 Si–Si. It had 1 of its 1 ligand already.", "r²SCAN+rVV10": 4.87, "RPBE": 3.87, "rev-vdW-DF2": 4.49, "HSE06": 4.57}], "agreement": {"margin": 0.03, "all methods": {"on_each_member's_sign": {"agree": 3, "disagree": 0}, "on_each_pair's_order": {"agree": 0, "disagree": 1, "too_close_to_tell": 2}}, "RPBE against r²SCAN+rVV10": {"on_each_member's_sign": {"agree": 3, "disagree": 0}, "on_each_pair's_order": {"agree": 1, "disagree": 0, "too_close_to_tell": 2}, "mean_difference": -1.02, "mean_absolute_difference_as_percent_of_the_mean_size": 21.0, "mean_absolute_difference_in_changes_between_members_as_percent_of_their_mean_size": null}, "rev-vdW-DF2 against r²SCAN+rVV10": {"on_each_member's_sign": {"agree": 3, "disagree": 0}, "on_each_pair's_order": {"agree": 1, "disagree": 0, "too_close_to_tell": 2}, "mean_difference": -0.48, "mean_absolute_difference_as_percent_of_the_mean_size": 9.9, "mean_absolute_difference_in_changes_between_members_as_percent_of_their_mean_size": null}, "HSE06 against r²SCAN+rVV10": {"on_each_member's_sign": {"agree": 3, "disagree": 0}, "on_each_pair's_order": {"agree": 0, "disagree": 0, "too_close_to_tell": 3}, "mean_difference": -0.27, "mean_absolute_difference_as_percent_of_the_mean_size": 5.6, "mean_absolute_difference_in_changes_between_members_as_percent_of_their_mean_size": null}}}, {"quantity": "the energy to take off GeX₄(g), in eV", "methods_and_checks": ["r²SCAN+rVV10. Each value is one local removal from the lowest structure that a search found, with ligands from within 5 Å. What stays behind was only relaxed, so a value is an upper bound, and can jump by several eV between members with the atom that was within reach and how well its hole heals. All the methods share those structures, so their agreement doesn't make such a jump a trend in etching. None has been checked against a measurement. RPBE, rev-vdW-DF2 and HSE06 are single points on the r²SCAN+rVV10 structures and lattice, and of those only rev-vdW-DF2 has dispersion. The cell keeps the untreated lattice, so a modified layer can be strained. Energies have no zero-point, thermal or spin–orbit terms, and none is a barrier."], "members": [{"member": "F", "note": "Bonds cut: 1 Ge–Ge, 2 Ge–Si and 4 Si–F. It had none of its 4 ligands, and took 4 from other atoms. With the rest in its lowest known form it would be 7.63 eV in r²SCAN+rVV10.", "r²SCAN+rVV10": 7.97, "RPBE": 6.59, "rev-vdW-DF2": 7.37, "HSE06": 7.66}, {"member": "Cl", "note": "Bonds cut: 1 Ge–Ge, 2 Ge–Si and 4 Si–Cl. It had none of its 4 ligands, and took 4 from other atoms. With the rest in its lowest known form it would be 6.42 eV in r²SCAN+rVV10.", "r²SCAN+rVV10": 6.75, "RPBE": 5.22, "rev-vdW-DF2": 6.18, "HSE06": 6.28}, {"member": "Br", "note": "Bonds cut: 1 Ge–Ge, 2 Ge–Si and 4 Si–Br. It had none of its 4 ligands, and took 4 from other atoms. With the rest in its lowest known form it would be 6.28 eV in r²SCAN+rVV10.", "r²SCAN+rVV10": 6.62, "RPBE": 4.94, "rev-vdW-DF2": 6.01, "HSE06": 6.07}], "agreement": {"margin": 0.03, "all methods": {"on_each_member's_sign": {"agree": 3, "disagree": 0}, "on_each_pair's_order": {"agree": 3, "disagree": 0}}, "RPBE against r²SCAN+rVV10": {"on_each_member's_sign": {"agree": 3, "disagree": 0}, "on_each_pair's_order": {"agree": 3, "disagree": 0}, "mean_difference": -1.53, "mean_absolute_difference_as_percent_of_the_mean_size": 21.5, "mean_absolute_difference_in_changes_between_members_as_percent_of_their_mean_size": 22.2}, "rev-vdW-DF2 against r²SCAN+rVV10": {"on_each_member's_sign": {"agree": 3, "disagree": 0}, "on_each_pair's_order": {"agree": 3, "disagree": 0}, "mean_difference": -0.593, "mean_absolute_difference_as_percent_of_the_mean_size": 8.3, "mean_absolute_difference_in_changes_between_members_as_percent_of_their_mean_size": 3.0}, "HSE06 against r²SCAN+rVV10": {"on_each_member's_sign": {"agree": 3, "disagree": 0}, "on_each_pair's_order": {"agree": 3, "disagree": 0}, "mean_difference": -0.443, "mean_absolute_difference_as_percent_of_the_mean_size": 6.2, "mean_absolute_difference_in_changes_between_members_as_percent_of_their_mean_size": 17.8}}}]}